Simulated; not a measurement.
{"formula": "RbNaCd2Br6", "space_group": "R3", "property": "relaxed structure and formation energy", "method": {"name": "r²SCAN+rVV10", "program": "dft"}, "notes": ["A learned potential took the relaxation's first steps, and DFT finished it. No distortion of lower symmetry was looked for, except any that an order of spins or orbitals brings, so the crystal may be unstable against one.", "The hull is built from a list of measured and predicted phases of these elements, in the same method. Most of those were relaxed by a learned potential and then loosely by DFT, which in a few left the potential's cell as it was.", "A label such as Cd1 counts that element's sites, in the structure's order.", "The formation energy is relative to bcc Rb, bcc Na, hcp Cd and solid Br₂.", "Our list of phases has no other structure of this formula, so none was compared.", "The gap of a halide in r²SCAN+rVV10 is typically 25 to 35% too narrow, by our tests."], "values": {"formation_energy_eV_per_atom": -1.345, "energy_above_hull_meV_per_atom": 61, "cohesive_energy_eV_per_atom": 2.7, "band_gap_eV": 2.3, "gap_is_direct": false, "least_direct_gap_eV": 2.34, "density_g_per_cm3": 4.41, "volume_Å3_per_atom": 30.6, "magnetic_order": "none", "dimensions_of_bonding": 3, "is_polar": true, "nearest_neighbours_Å": {"Cd–Br": 2.74, "Na–Br": 3.04, "Rb–Br": 3.26}, "neighbours": {"Rb": "9 Br (3 at 3.26, 3 at 3.70 and 3 at 4.12 Å) [3 more Br at 4.27 Å]", "Na": "6 Br at 3.04 Å", "Cd1": "6 Br (3 at 2.74 and 3 at 2.80 Å) [CdBr₆ octahedron, angles 84 to 96°]", "Cd2": "6 Br (3 at 2.75 and 3 at 2.79 Å) [CdBr₆ octahedron, angles 83 to 94°]", "Br1": "2 Cd at 2.74 and 2.79 Å, 1 Na at 3.04 Å and 2 Rb at 3.70 and 4.12 Å", "Br2": "2 Cd at 2.75 and 2.80 Å, 1 Na at 3.04 Å and 1 Rb at 3.26 Å"}, "shortest_distances_of_other_pairs_Å": {"Na–Cd": 3.89}, "lowest_mixture_of_other_formulas": [{"formula": "RbCdBr3", "space_group": "Pnma", "share_of_atoms": 0.5, "formation_energy_eV_per_atom": -1.463, "structure_is_from": "the Materials Project"}, {"formula": "CdBr2", "space_group": "P6_3mc", "share_of_atoms": 0.3, "formation_energy_eV_per_atom": -1.048, "structure_is_from": "the Materials Project"}, {"formula": "NaBr", "space_group": "Fm-3m", "share_of_atoms": 0.2, "formation_energy_eV_per_atom": -1.8, "structure_is_from": "the Materials Project"}], "energy_above_that_mixture_meV_per_atom": 61}, "structure": {"cell": {"a": 7.516, "c": 18.763}, "sites": [["Rb", "3a", 0, 0, 0], ["Na", "3a", 0, 0, 0.4616], ["Cd", "3a", 0, 0, 0.2543], ["Cd", "3a", 0, 0, 0.7634], ["Br", "9b", 0.0034, 0.3857, 0.5132], ["Br", "9b", 0.0085, 0.5717, 0.0154]], "relaxed_in": "r²SCAN+rVV10", "before_relaxation": {"source": "a calculated one from the Alexandria database", "space_group": "R3", "cell": {"a": 7.649, "c": 19.243}, "sites": [["Rb", "3a", 0, 0, 0], ["Na", "3a", 0, 0, 0.4652], ["Cd", "3a", 0, 0, 0.2582], ["Cd", "3a", 0, 0, 0.7672], ["Br", "9b", 0.004, 0.387, 0.5187], ["Br", "9b", 0.0112, 0.5734, 0.0219]]}}, "notes_on_the_results": {"notes": ["Through its 6 Br, Na shares a face with 1 Cd, edges with 3 Cd, and corners with 3 Cd. Through its 6 Br, Cd1 shares a face with 1 Na, and corners with 3 Na and 6 Cd (Cd–Br–Cd 143 to 158°). Through its 6 Br, Cd2 shares edges with 3 Na, and corners with 6 Cd (Cd–Br–Cd 143 to 158°). That count leaves out Rb.", "No moments survive from a start with parallel spins.", "The band gap is indirect, from a point near k = (0, 0.03, 0.3) to Γ. At their nearest, the two edges' k-points lie 0.11 Å⁻¹ apart. The least direct gap lies at a point near k = (0, 0, 0.1). Here k is in the reciprocal axes of the conventional cell."], "on_the_method": {"known_error": "On compounds with a large volume per atom in our tests, it missed measured formation enthalpies by 0.06 eV per atom and volumes by 1.7% on average. Its competing phases and elements may have used any of our builds. Put on one zero, their energies agreed within 0.13 meV per atom in nine of ten, but about one magnetic run in fifty ended in another state."}}, "run_times": {"relaxation_and_ground_state": ["The learned potential PET-MAD, first guess at the structure, which DFT may not use (10 atoms): 11 s on 4 vCPUs (Intel Xeon).", "r²SCAN+rVV10 single point, 2 runs (10 atoms): 28 s (3×3×3 k-mesh, spin-polarised) and 39 s (5×5×5 k-mesh) on 4 vCPUs (Intel Xeon).", "r²SCAN+rVV10 relaxation (10 atoms, 3×3×3 k-mesh, 6 steps): 30 s on 4 vCPUs (Intel Xeon).", "r²SCAN+rVV10 single point with band energies, 5 runs (10 atoms, 3×3×3 k-mesh): from 18 s (bands at 22 k-points) to 38 s (bands at 41 k-points) on 4 vCPUs (Intel Xeon), summing to 1.9 min.", "Together these used 15 vCPU-minutes."]}}